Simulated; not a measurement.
{"step": "Ir(C2H4)(CO)3* → Ir(CO)3* + C2H4*", "face": "IrAl(110)", "about": "Part of a network of reactions for the thermal atomic layer deposition of IrAl on itself. The slab was cut from the crystal at rev-vdW-DF2's lattice (a = 3.006 Å), and is 6.5 Å thick, with its lowest 50% of atoms held and Al and Ir outermost. In rev-vdW-DF2 it had the lowest surface energy, by only 1 to 3%, of 8 endings of 5 low-index faces that aren't polar, each in its smallest cell, at chemical potentials midway between those of the film's equilibria with its two neighbouring solids. In rev-vdW-DF2's tests of this slab with Cl, CO and an adatom, a finer k-mesh than the energies' moved an energy of adsorption by up to 0.04 eV (2.2%), a wider cell (where the site was the same) by 0.02 eV (1.0%), and more held layers by 0.08 eV (4.1%), where the percentages are of those energies' mean size.", "method": "Plane-wave PAW DFT in our DFT code. rev-vdW-DF2 made the structures and vibrations, from starts that learned potentials proposed, and r²SCAN+rVV10, optB88-vdW and RPBE are single points on those structures. optB88-vdW is close kin to rev-vdW-DF2, so their agreement shows little, and RPBE has no dispersion, so it binds large fragments too weakly. A star marks what is adsorbed. Each fragment is alone in its cell on a clean face, where a film that grows is crowded and rough. Energies are electronic, with no zero-point energy unless they say so. The slab is Al32Ir32, with its lowest 32 atoms held, in a cell of 1.02 nm² by 25 Å, with a dipole correction. Its k-mesh is 2×2 shifted for structures and 3×3 for energies, which are extrapolated from a Gaussian smearing of 0.2 eV. Each energy had a search for lower electronic states. rev-vdW-DF2's also tested for a magnet, and the other methods have spin only where it found one. Wavenumbers are with the slab held still, so by the reduced mass the stretch of a bond to one of its atoms is too low, by up to about half where that atom is much the lighter. Reactants and products are each at their lowest found, and apart, from runs that aren't among those timed here. Atoms count as bonded within 1.22 times the sum of their covalent radii plus 0.1 Å, and hollows of different stacking aren't told apart.", "search": "The learned potential PET-MAD began 32 scans, and refined the lowest, which it also tried at 24 other places. Another learned potential climbed from 32 copies of the lowest tops. A second search began from a low pose of Ir(C2H4)(CO)3* that DFT had relaxed. DFT tried 3 of the lowest paths, and a lower one may exist. Moves between sites and conformers are taken to be faster than the step. One calculator jumped between all these structures, which is the likely cause of any warning on its trajectory's energy.", "known_errors": ["Against 15 barriers of small molecules on Ru, Rh, Ir and NiAl, derived from measurements (three are those of functionals that match molecular beams, one of them RPBE), the mean absolute error was 0.41 eV (46% of the mean size) in rev-vdW-DF2, 0.50 (55%) in r²SCAN+rVV10, 0.35 (39%) in optB88-vdW and 0.16 (18%) in RPBE. On average rev-vdW-DF2 put the 7 from the gas 0.56 eV (77%) too low, the 5 splittings on the surface 0.29 eV (31%) too low and the 3 recombinations 0.28 eV (22%) too high. In rev-vdW-DF2, 29 differences between them of over 0.2 eV (0.87 on average) were 58% off, and 86% had the right sign. So rev-vdW-DF2 missed our pass mark (0.2 eV and 25%, with differences under 50% off and 85% right in sign). RPBE met it. Trends between faces are barely tested. No measured case had a halogen, a precursor or a large ligand, or was on Mo or a silicide.", "In all 26 whole reactions that were checked against tabulated enthalpies (of metal halides, carbonyls and RuO₄), all four methods put the way from the gaseous precursor to the film too far uphill, by a mean 1.6 to 1.9 eV a molecule (47% to 57% of the mean size). Their spread doesn't show this error, and how it's shared among the steps is unknown.", "A random 162 steps were searched again on PET-MAD alone, about three times as hard and from another seed. In rev-vdW-DF2 its top was over 0.1 eV lower (about 14% of a typical barrier) in 24, and that much higher in 11. Only 10 of the lower ones were converged saddles that lead to the products, and those were at most 0.5 eV lower.", "As a test of the program alone, VASP made r²SCAN+rVV10 single points on the same structures for 1099 steps of smaller fragments without spin. Its barriers differed from our DFT code's by a mean 0.004 eV (0.6% of their mean size), and by at most 0.03."], "outcome": "The top is a saddle that was converged on DFT's forces, with a negative curvature along its mode. DFT relaxations from its two sides gave the structures before and after it. Those could stop at 0.05 eV/Å, so either may be a shelf and no true minimum.", "reaction_energy_eV": {"rev-vdW-DF2": -0.43, "r²SCAN+rVV10": -0.49, "optB88-vdW": -0.38, "RPBE": -0.54, "range": "0.16 eV, 35% of their mean size (0.11 eV without RPBE)", "signs": "agree"}, "in_rev-vdW-DF2": {"apart": {"Ir(C2H4)(CO)3*": "Ir to 2 Al and 2 Ir; C to 1 Ir (×2)", "Ir(CO)3*": "Ir to 2 Al and 2 Ir; C to 1 Ir (×2)", "C2H4*": "C to 1 Ir (×2)"}, "along_the_path": {"before": {"eV_against_the_top_on_the_structures_mesh": -0.2, "parting_Ir1–C5_Å": 2.19, "bonded": "Ir to 1 Al and 2 Ir; C to 1 Ir (×2)"}, "top": {"eV_against_the_top_on_the_structures_mesh": 0.0, "parting_Ir1–C5_Å": 2.81, "bonded": "Ir to 1 Al and 2 Ir; C to 1 Ir (×2)"}, "after": {"eV_against_the_top_on_the_structures_mesh": -0.03, "parting_Ir1–C5_Å": 3.29, "bonded": "Ir to 1 Al and 2 Ir; C to 1 Ir (×2)"}}, "at_the_top": {"bonds_to_the_slab_Å": {"Ir1–Al(s)": [2.47], "Ir1–Ir(s)": [2.73, 2.73], "C8–Ir(s)": [2.06], "C12–Ir(s)": [2.06]}, "own_bonds_Å": {"C2–C5": 1.35, "Ir1–C8": 2.05, "C8–O9": 1.18, "Ir1–C10": 1.87, "C10–O11": 1.16, "Ir1–C12": 2.05, "C12–O13": 1.18}, "bader_charge_e": -0.89, "bader_charges_e": {"Ir1": -0.12, "C2": -0.07, "C5": -0.04, "C8": 0.76, "O9": -1.1, "C10": 0.94, "O11": -1.1, "C12": 0.76, "O13": -1.1}, "work_function_eV": {"clean": 5.22, "with_it": 5.33}, "d_band_centre_of_the_bonded_atoms_when_clean_eV": -1.69, "largest_move_of_a_slab_atom_Å": 0.25, "wavenumbers_cm-1": "46i 46 62 62 75 78 85 104 113 121 136 184 216 218 363 378 391 396 433 449 454 500 519 521 814 934 965 1014 1203 1315 1419 1578 1764 1795 1998 3028 3053 3111 3148", "structure_Å": "Ir1 0.00 0.00 2.00; C2 2.20 -1.54 3.35; H3 3.10 -1.04 3.00; H4 2.03 -2.56 2.99; C5 1.37 -0.97 4.25; H6 1.59 0.01 4.67; H7 0.52 -1.52 4.66; C8 1.60 1.29 1.95; O9 2.27 1.86 2.74; C10 -1.05 0.74 3.36; O11 -1.75 1.23 4.14; C12 -0.68 -1.94 1.95; O13 -0.99 -2.76 2.74; Al(s) -1.27 0.90 0.07; Ir(s) -0.29 -1.77 -0.07; Ir(s) 1.57 0.87 -0.06"}}, "run_times": ["a search for a fragment's poses with the learned potential PET-MAD (77 atoms): 663 s on 16 vCPUs (AMD EPYC).", "a search for a step's saddles with the learned potential PET-MAD, 2 runs (77 atoms): 1,295 to 2,263 s each on 16 vCPUs (AMD EPYC, Intel Xeon).", "rev-vdW-DF2 search for a saddle and its ends in our DFT code, with the learned potential PET-MAD choosing the steps, 3 runs (77 atoms): 270 to 2,103 s each on 16 vCPUs (AMD EPYC).", "rev-vdW-DF2 relaxation of a slab in our DFT code (64 atoms): 18 s on 16 vCPUs (AMD EPYC).", "rev-vdW-DF2 single point on a slab in our DFT code, with a search for lower electronic states, 3 runs (64 to 77 atoms): 13 to 228 s each on 16 vCPUs (AMD EPYC).", "r²SCAN+rVV10 single point on a slab in our DFT code, with a search for lower electronic states, 2 runs (64 to 77 atoms): 79 to 359 s each on 16 vCPUs (AMD EPYC, Intel Xeon).", "optB88-vdW single point on a slab in our DFT code, with a search for lower electronic states, 2 runs (64 to 77 atoms): 30 to 39 s each on 16 vCPUs (AMD EPYC).", "RPBE single point on a slab in our DFT code, with a search for lower electronic states, 2 runs (64 to 77 atoms): 19 to 102 s each on 16 vCPUs (AMD EPYC, Intel Xeon).", "searches for saddles and their ends with a learned potential, and not DFT (77 atoms): 43 s on one shared H100.", "rev-vdW-DF2 force constants of an adsorbate by finite differences in our DFT code, 3 runs (77 atoms): 458 to 534 s each on 16 vCPUs (AMD EPYC, Intel Xeon)."]}